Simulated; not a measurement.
{"formula": "SrPtSn", "space_group": "Pnma", "property": "optical response and colour of a metal", "method": {"name": "r²SCAN", "program": "dft", "known_error": "In our tests on 21 metals, its reflectance near 633 nm missed the measured one by 4 percentage points in the median, but by 19 to 28 in copper, TiN and AuAl₂, and in an earlier test by 38 in VN."}, "notes": ["The spectrum is that of independent particles, without local fields or spin–orbit coupling. The free electrons' damping isn't calculated, but taken as 0.1 eV. The transitions between bands are smeared by 0.1 eV, and their lifetimes, which would smooth peaks and dips, are left out.", "A reflectance is a flat surface's at normal incidence, and the colour is that of its mirror reflection in daylight. They and ε are means over polarisations. The film is free-standing and has that mean ε, and the sunlight is AM1.5G. The sphere is far smaller than the wavelength, and a value for a range is a mean over photon energy. The dip is the lowest clear local minimum from 390 to 750 nm, and its place is only rough.", "The lowest plasmon is taken as the first energy at which ε₁ rises through zero with an ε₂ under 2, or under 5 if that zero is sharp. The strongest peak of energy loss can lie far higher. Over 8 eV ε₁ often grazes zero, so the plasmon can be many eV wide, and another zero could have counted. Its energy hasn't been tested against measurement."], "caution": "The crystal's structure or ground state is in some doubt; see the notes after the results.", "values": {"unscreened_plasma_energy_of_free_electrons_eV": 3.47, "least_unscreened_plasma_energy_over_polarisations_eV": 2.85, "polarisation_of_plasmon_and_onset": "along b", "lowest_plasmon_eV": 12.36, "interband_onset_eV": null, "reflectance_percent": {"450 nm": 42, "550 nm": 39, "633 nm": 51, "650 nm": 51}, "permittivity_at_633_nm": {"ε1": -2.8, "ε2": 11}, "dip_in_reflectance": {"wavelength_nm": 510, "reflectance_percent": 39}, "interband_ε2": {"0.5 eV": 48, "0.75 eV": 53, "1 eV": 29, "1.25 eV": 25, "1.5 eV": 16, "2 eV": 10, "3 eV": 11, "5 eV": 6.9}, "plasmonic_quality_−ε1/ε2_at_633_nm": 0.26, "colour_CIELAB": {"L*": 71, "a*": 9, "b*": 1, "C*": 9}, "sunlight_absorbed_by_an_opaque_piece_percent": 45, "daylight_through_a_10_nm_film_percent": 42, "width_of_hyperbolic_range_eV": 0.0, "absorption_of_a_small_sphere_in_water_um2_per_um3": {"400 to 700 nm": 22, "700 to 1350 nm": 7.3}, "mean_interband_ε2_from_800_to_2500_nm": 35}, "structure": {"cell": {"a": 7.699, "b": 4.739, "c": 8.023}, "sites": [["Sr", "4c", 0.0201, 0.25, 0.1826], ["Pt", "4c", 0.2999, 0.25, 0.8939], ["Sn", "4c", 0.1626, 0.25, 0.5755]], "relaxed_in": "r²SCAN", "starting_structure": "a measured one from the Crystallography Open Database"}, "ground_state": {"method": "r²SCAN", "program": "dft", "energy_above_hull_meV_per_atom": 0, "magnetic_order": "none"}, "notes_on_the_results": {"notes": ["The free electrons' plasma energy is 3.47 eV (2.8 along a, 3.9 along b and 3.6 along c). The plasmon is given for light polarised along b, where the crystal conducts best. That polarisation's ε₁ first rises through zero at 2.41 eV, but with an ε₂ of 9.0 that is too damped to count as a plasmon. The lowest zero that is sharp, or has little loss, is the plasmon at 12.36 eV.", "Up to 8 eV, the mean ε₂ of the transitions between bands has local peaks of 55 at 0.6 eV and 12 at 2.9 eV. For light polarised along b, the ε₂ of the transitions between bands is already over 1 at 0.3 eV, the lowest energy that is looked at, so no onset is given. A clear window, in which it stays under 1 just above the plasmon, is looked for only where the plasmon lies under 5 eV.", "At 633 nm, by axis, ε is 1.1 + 11i along a, −4.1 + 11i along b and −5.4 + 11i along c. Depending on the polarisation, it reflects 43% along a, 53% along b and 56% along c, a contrast of 14 points by the unrounded values.", "Between 0.5 and 5 eV, a small sphere of it in water absorbs with its most prominent peak at 2.13 eV, where its cross-section for each volume is 24 μm² per μm³ and ε is −2.2 + 6.6i for the polarisation that absorbs most. By 5 eV that cross-section has risen further, to 58. The sphere's plasmon needs ε₁ near −3.5 and a small ε₂.", "From 3.34 eV to 5.26 eV, ε₁ is negative for one polarisation and positive for another, and that is the widest of several such stretches. But to count as hyperbolic it has to be larger in size than ε₂ in both, and no such range is 0.05 eV wide. Within that stretch it comes nearest at 4.00 eV, where ε is 1.4 + 5.4i along a, 1.3 + 7.5i along b and −1.5 + 5.8i along c.", "The remaining notes are on the crystal's structure and ground state.", "Learned potentials relaxed some other structures of this formula and put them higher, and DFT didn't calculate them, so one may still be lower."]}, "run_times": {"this_property": ["r²SCAN single point with independent-particle optics (12 atoms, 224 k-points, 122 empty bands): 87 min on 4 vCPUs (Intel Xeon)."]}}